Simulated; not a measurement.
{"formula": "Sc3PtGa2", "space_group": "P4/mmm", "property": "Bader charges", "method": {"name": "r²SCAN, with Bader's analysis of the density", "program": "our DFT code", "known_error": "In our tests on over 100 crystals, our DFT code's and VASP's mean charges of an element differed by 0.01 e in the median, and by about 0.3 e at most, in perchlorates, where our DFT code's match a calculation with all the electrons."}, "notes": ["Sites are numbered by element in the order of the structure's list, and are given only where an element's atoms differ by 0.05 e or more.", "A Bader charge is not an oxidation state: in a salt it's usually smaller, and in an alloy it also counts how the atoms share the space.", "Our own script averages the atoms' charges, and gives any maximum of the density on a bond between two like atoms of a non-metal or metalloid to those atoms.", "Electrons between the atoms, as in an electride, count as an atom's unless the density has a maximum there.", "The values leave out spin–orbit coupling."], "structure": {"cell": {"a": 3.342, "c": 9.857}, "sites": [["Sc", "1a", 0, 0, 0], ["Sc", "2g", 0, 0, 0.34], ["Pt", "1d", 0.5, 0.5, 0.5], ["Ga", "2h", 0.5, 0.5, 0.1689]], "relaxed_in": "r²SCAN", "starting_structure": "a calculated one from the Alexandria database"}, "values": {"mean_charges_e": {"Sc": 1.5, "Pt": -1.9, "Ga": -1.3}, "charges_of_unlike_sites_e": {"Sc1": 1.38, "Sc2": 1.56}, "mean_basin_volumes_Å3": {"Sc": 11.4, "Pt": 26.8, "Ga": 24.6}}, "ground_state": {"method": "r²SCAN", "program": "our DFT code", "energy_above_hull_meV_per_atom": 46, "magnetic_order": "none"}, "run_times": {"this_property": ["Our DFT code, r²SCAN single point with Bader charges (6 atoms, 768 k-points): 12 s on 4 vCPUs (AMD EPYC)."]}}